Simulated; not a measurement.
{"formula": "Rh4Pt2Sn2B", "space_group": "I4/mmm", "property": "optical response and colour of a metal", "method": {"name": "r²SCAN", "program": "dft", "known_error": "In our tests on 21 metals, its reflectance near 633 nm missed the measured one by 4 percentage points in the median, but by 19 to 28 in copper, TiN and AuAl₂, and in an earlier test by 38 in VN."}, "notes": ["The spectrum is that of independent particles, without local fields or spin–orbit coupling. The free electrons' damping isn't calculated, but taken as 0.1 eV. The transitions between bands are smeared by 0.1 eV, and their lifetimes, which would smooth peaks and dips, are left out.", "A reflectance is a flat surface's at normal incidence, and the colour is that of its mirror reflection in daylight. They and ε are means over polarisations. The film is free-standing and has that mean ε, and the sunlight is AM1.5G. The sphere is far smaller than the wavelength, and a value for a range is a mean over photon energy.", "The lowest plasmon is taken as the first energy at which ε₁ rises through zero with an ε₂ under 2, or under 5 if that zero is sharp. The strongest peak of energy loss can lie far higher. Over 8 eV ε₁ often grazes zero, so the plasmon can be many eV wide, and another zero could have counted. Its energy hasn't been tested against measurement."], "structure": {"cell": {"a": 5.751, "c": 7.999}, "sites": [["Rh", "8h", 0.2532, 0.2532, 0], ["Pt", "4e", 0, 0, 0.2597], ["Sn", "4d", 0, 0.5, 0.25], ["B", "2a", 0, 0, 0]], "relaxed_in": "r²SCAN", "starting_structure": "a calculated one from the Alexandria database"}, "values": {"unscreened_plasma_energy_of_free_electrons_eV": 2.58, "least_unscreened_plasma_energy_over_polarisations_eV": 2.33, "polarisation_of_plasmon_and_onset": "across c", "lowest_plasmon_eV": 18.11, "interband_onset_eV": null, "reflectance_percent": {"450 nm": 58, "550 nm": 63, "633 nm": 63, "650 nm": 63}, "permittivity_at_633_nm": {"ε1": -2.8, "ε2": 33}, "interband_ε2": {"0.5 eV": 22, "0.75 eV": 19, "1 eV": 21, "1.25 eV": 40, "1.5 eV": 64, "2 eV": 33, "3 eV": 15, "5 eV": 9.0}, "plasmonic_quality_−ε1/ε2_at_633_nm": 0.08, "colour_CIELAB": {"L*": 83, "a*": -1, "b*": 4, "C*": 4}, "sunlight_absorbed_by_an_opaque_piece_percent": 39, "daylight_through_a_10_nm_film_percent": 16, "width_of_hyperbolic_range_eV": 0.0, "absorption_of_a_small_sphere_in_water_um2_per_um3": {"400 to 700 nm": 13, "700 to 1350 nm": 2.1}, "mean_interband_ε2_from_800_to_2500_nm": 32}, "ground_state": {"method": "r²SCAN", "program": "dft", "energy_above_hull_meV_per_atom": 0, "magnetic_order": "none"}, "notes_on_the_results": {"notes": ["The free electrons' plasma energy is 2.58 eV (2.7 across c and 2.3 along c). The plasmon is given for light polarised across c, where the crystal conducts best. That polarisation's ε₁ first rises through zero at 0.38 eV, but with an ε₂ of 32 that is too damped to count as a plasmon. The lowest zero that is sharp, or has little loss, is the plasmon at 18.11 eV.", "Up to 8 eV, the mean ε₂ of the transitions between bands has local peaks of 64 at 1.5 eV and 9.9 at 5.7 eV. For light polarised across c, the ε₂ of the transitions between bands is already over 1 at 0.3 eV, the lowest energy that is looked at, so no onset is given. A clear window, in which it stays under 1 just above the plasmon, is looked for only where the plasmon lies under 5 eV.", "At 633 nm, by axis, ε is 3.0 + 31i across c and −14 + 38i along c. Depending on the polarisation, it reflects 59% across c and 70% along c, a contrast of 11 points.", "The absorption of a small sphere of it in water has no strong, clear peak between 0.5 and 5 eV, but rises to 46 μm² per μm³ by 5 eV. The sphere's plasmon needs ε₁ near −3.5 and a small ε₂.", "From 1.57 eV to 2.17 eV, ε₁ is negative for one polarisation and positive for another, and that is the widest of several such stretches. But to count as hyperbolic it has to be larger in size than ε₂ in both, and no such range is 0.05 eV wide. Within that stretch it comes nearest at 1.62 eV, where ε is 5.5 + 48i across c and −9.7 + 74i along c."]}, "run_times": {"this_property": ["r²SCAN single point with independent-particle optics (9 atoms, 432 k-points, 71 empty bands, k·p interpolation between the k-points): 12 min on 4 vCPUs (AMD EPYC)."]}}